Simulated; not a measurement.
{"subject": "A step of wet etching: the Si–N bond of SiCl(OH)₂–NHSiH₃, attacked in water by OH⁻ with N(CH₃)₄⁺, with 3 further water molecules", "context": "The cluster is a free molecule that stands for one site of nitride with leftover Cl, with no lattice to hold it. The etchant is met in concentrated TMAH. Clusters and etchants are crossed systematically, so this needn't be a workable etch, and one step's rate isn't a film's etch rate.", "cluster_smiles": "O[Si:1](O)(Cl)[NH:2][SiH3]", "etchant_smiles": "[OH-:3].C[N+](C)(C)C", "numbered_atoms": "1 is the centre, 2 leaves it, and 3 or an atom like it attacks. Protons on N, O, S and halogens are free to move, so the names are of the starting forms.", "total_charge": 0, "method": {"search": "A learned potential (OrbMol-v2), with a correction for the solvent that we fitted to DFT, searched at random for the complexes, intermediates and saddles, with protons passing directly or by way of the other molecules. It kept only paths on which the named etchant breaks the named bond, though a water may bind the centre too, and which leave the cluster's other bonds whole. So an attack by another of the molecules, on another bond or on a capping group may be faster. Most of that search ran on a quicker network that we taught to copy the potential, which then refined the lowest. All structures are closed shells, so no path by way of radicals, or of the solid's own electrons and holes, was searched.", "structures_and_vibrations": "B3LYP-D4 in PySCF, in a C-PCM continuum of water with SMD's radii (but at least 2 Å for metals), then converged the lowest candidates, followed each saddle downhill to both its ends by relaxations in short steps, and gave the vibrations, by differences of its forces. Its basis is def2-SVP on H to F, and def2-TZVP on heavier atoms without the main groups' f functions, with diffuse functions on N, chalcogens and halogens. Every structure, vibration and energy here is from DFT or beyond. ", "energies": "Final energies are single points by PySCF, in the def2-TZVPD basis with density fitting, in SMD's continuum of water at 25 °C, with SMD18's radii for Br and I and at least 2 Å for each metal. Elements past Kr have def2's scalar-relativistic core potentials, and there is no other relativity, no spin–orbit coupling and no counterpoise correction. The second continuum is C-PCM, with 1.2 times the van der Waals radii (1.32 Å for H, and at least 2.4 Å for metals) and no surface tensions. The values in a vacuum are on the same structures. There most ions with two or more negative charges don't bind their last electrons, which only the basis holds in. CCSD(T) is a composite estimate of its basis limit in a vacuum, with ωB97M-V's solvation energy added: Hartree–Fock in quadruple zeta, MP2's correlation extrapolated from triple and quadruple zeta (both by PySCF), and Psi4's DLPNO-CCSD(T) less its local MP2 in triple zeta, with its normal cut-offs, but for a tight one on pairs and looser ones on triples. The bases are jun-cc-pV(n+d)Z for H, B to F and Al to Cl, cc-pwCVnZ for the d block, and aug-cc-pwCVnZ less its highest diffuse shell for the heavier p block, with core potentials from Cu on. The d block's outer cores and the heavier p block's d shells are correlated, and other cores are frozen. On 14 small reactions of ours, the local approximation was 0.014 eV (0.6% of their mean size) from canonical CCSD(T) on average, and at most 0.04 eV (3%), and bound every complex a little too weakly.", "charges_and_bond_orders": "Charges, Wiberg's bond orders (both in intrinsic atomic orbitals) and frontier levels are ωB97M-V's in SMD. Atoms are numbered by their lines in that point's own structure, and angles are in degrees.", "free_energies": "A free energy adds to each method's energy the zero-point and thermal terms of a rigid rotor and harmonic oscillator, with Grimme's free-rotor entropy for soft modes, at 1 mol/L. Each state is the lowest arrangement that was found for it, with no symmetry number or entropy of conformers, so values are for one bond. Changes of conformer and of hydrogen bonds, the moves of protons away from an intermediate's centre or within the reactants' and products' complexes, and a metal's uptake of water are all taken to be fast.", "barriers_and_rates": "The barrier is the largest rise in free energy along the path, from the separate reactants, their complex, or any intermediate that is reached before that rise's top. B3LYP-D4, with estimated thermal terms, judges which minima off the path are so reached. But where such a minimum seemed deep enough to raise the barrier, and its way in lay within about 30 kJ/mol of that top, ωB97M-V at 25 °C settles it for all methods. Every method's barrier is along the path that is lowest by ωB97M-V, which needn't be its own lowest. Rates are Eyring's, with no tunnelling or recrossing. The continuum is that of pure water at 25 °C at every temperature, which is a rough stand-in for a hot or concentrated bath, and its own entropy is counted in the energy. Bringing molecules together costs a gas's entropy here, so a barrier from the separate reactants probably grows too fast with temperature, by roughly 15 kJ/mol in 100 K, and these rates give no reliable activation energy."}, "known_errors": "These calculations missed their check against measurements, in every method. On 31 measured rates of molecules in water, ωB97M-V's barriers are 13 kJ/mol (17%) off on average, which is over a hundredfold in rate. It orders 49 of 53 clearly different pairs of molecules' rates rightly, but its differences are about as far off as the measured ones are large. Against 19 etch rates of Si, Ge and their compounds, each taken as one site's barrier, it's 27 kJ/mol (30%) off, and orders only 16 of 21 clear pairs rightly, so it doesn't predict selectivities. Its 22 activation energies are 30 kJ/mol (51%) too low on average. No molecule tested an oxidation, fluoride's attack on Si, or any bond of Si or Ge but Si–O, and nothing tested HfO₂, ZrO₂, a low-k film or any III–V compound but AlN. For Si–N bonds, ωB97M-V's barriers are 38 kJ/mol (40%) too low on average against six etch rates of silicon nitride, and they wrongly make it faster than silica in dilute HF. Water's own path also runs in such a bath, so a barrier above water's doesn't mean that this etchant slows the step. In our own tests, three new searches in place of the one, with an earlier and less thorough way of following them up, moved 102 barriers by 4 kJ/mol (6%) on average, 13 of them by over 10, and by at most 26. Converging and vibrating the structures again in a triple-zeta basis on every atom moved 21 smaller cases' barriers by 1.2 kJ/mol (1.4%) on average, and by at most 4. The forces leave out the grid's response. Adding it, on a finer grid, moved 34 structures' free energies by 0.3 kJ/mol on average (0.4% of a typical barrier), and by at most 3.", "separate_reactants": {"about": "The zero of every level is the cluster alone at 1 mol/L, and the etchant together with its waters at 1 mol/L, each in the continuum. That leaves out the coming together of C₄H₁₂N⁺ and OH⁻ from a dilute bath, whose free energy is +6 kJ/mol by ωB97M-V at 1 mol/L, from three waters round each.", "cluster": {"centre": "Si2", "centre's_charge": 1.75, "centre's_neighbours": [{"atoms": "Si2–N5", "group": "NH(Si), which leaves", "length_ang": 1.688, "bond_order": 0.81, "charge": -1.21, "hydrogen_bonds_accepted": 0}, {"atoms": "Si2–O1", "group": "OH", "length_ang": 1.632, "bond_order": 0.75, "charge": -0.9, "hydrogen_bonds_accepted": 0, "angle_from_the_leaving_atom": 106}, {"atoms": "Si2–O3", "group": "OH", "length_ang": 1.631, "bond_order": 0.77, "charge": -0.9, "hydrogen_bonds_accepted": 0, "angle_from_the_leaving_atom": 108}, {"atoms": "Si2–Cl4", "group": "Cl", "length_ang": 2.092, "bond_order": 0.81, "charge": -0.4, "hydrogen_bonds_accepted": 0, "angle_from_the_leaving_atom": 114}], "highest_filled_eV": -10.104, "lowest_empty_eV": 0.615}, "etchant_with_its_waters": {"molecules": "C₄H₁₂N⁺ + OH⁻ + 3 H₂O", "highest_filled_eV": -9.823}}, "mechanism": "associative: the centre takes a new group, and the bond breaks afterwards", "lowest_path_found": [{"point": "the reactants' complex", "molecules": "Si₂H₅NO₂Cl⁻ + C₄H₁₂N⁺ + 4 H₂O", "free_energy_at_25_C_kJ_per_mol": {"ωB97M-V": -34.6, "PBE0-D3(BJ)": -35.5, "r²SCAN-D4": -35.7, "LC-ωPBE-D3(BJ)": -31.9, "ωB97M-V in C-PCM": -41.7}, "energy_without_thermal_terms_by_ωB97M-V_kJ_per_mol": -101.3, "centre": "Si2", "centre's_charge": 1.68, "centre's_neighbours": [{"atoms": "Si2–N5", "group": "NH(Si), which leaves", "length_ang": 1.715, "bond_order": 0.76, "charge": -1.2, "hydrogen_bonds_accepted": 0}, {"atoms": "Si2–O1", "group": "OH", "length_ang": 1.638, "bond_order": 0.75, "charge": -0.93, "hydrogen_bonds_accepted": 0, "angle_from_the_leaving_atom": 104}, {"atoms": "Si2–O3", "group": "O", "length_ang": 1.583, "bond_order": 0.96, "charge": -1.03, "hydrogen_bonds_accepted": 3, "angle_from_the_leaving_atom": 116}, {"atoms": "Si2–Cl4", "group": "Cl", "length_ang": 2.146, "bond_order": 0.73, "charge": -0.46, "hydrogen_bonds_accepted": 0, "angle_from_the_leaving_atom": 107}]}, {"point": "saddle 1", "what": "Between the two ends of its descents, Si2–O13 forms and H17 moves from O13 to O3.", "unstable_mode_per_cm": "130i", "that_mode_mostly_changes": ["Si2–O13", "O13–H17"], "free_energy_at_25_C_kJ_per_mol": {"ωB97M-V": 24.4, "PBE0-D3(BJ)": 28.3, "r²SCAN-D4": 25.3, "LC-ωPBE-D3(BJ)": 29.0, "ωB97M-V in C-PCM": 19.7}, "energy_without_thermal_terms_by_ωB97M-V_kJ_per_mol": -47.3, "centre": "Si2", "centre's_charge": 1.71, "centre's_neighbours": [{"atoms": "Si2–N5", "group": "NH(Si), which leaves", "length_ang": 1.704, "bond_order": 0.78, "charge": -1.2, "hydrogen_bonds_accepted": 0}, {"atoms": "Si2–O1", "group": "OH", "length_ang": 1.647, "bond_order": 0.74, "charge": -0.91, "hydrogen_bonds_accepted": 0, "angle_from_the_leaving_atom": 116}, {"atoms": "Si2–O3", "group": "OH", "length_ang": 1.643, "bond_order": 0.75, "charge": -0.92, "hydrogen_bonds_accepted": 0, "angle_from_the_leaving_atom": 116}, {"atoms": "Si2–Cl4", "group": "Cl", "length_ang": 2.101, "bond_order": 0.79, "charge": -0.39, "hydrogen_bonds_accepted": 0, "angle_from_the_leaving_atom": 104}, {"atoms": "Si2–O13", "group": "OH", "length_ang": 2.666, "bond_order": 0.1, "charge": -0.93, "hydrogen_bonds_accepted": 2, "angle_from_the_leaving_atom": 82}], "other_changing_bonds": [{"atoms": "O13–H17", "length_ang": 1.975, "bond_order": 0.06}]}, {"point": "intermediate 1", "what": "an adduct", "molecules": "Si₂H₇NO₃Cl⁻ + C₄H₁₂N⁺ + 3 H₂O", "free_energy_at_25_C_kJ_per_mol": {"ωB97M-V": -37.5, "PBE0-D3(BJ)": -26.0, "r²SCAN-D4": -26.8, "LC-ωPBE-D3(BJ)": -27.6, "ωB97M-V in C-PCM": -45.4}, "energy_without_thermal_terms_by_ωB97M-V_kJ_per_mol": -118.6, "centre": "Si2", "centre's_charge": 1.76, "centre's_neighbours": [{"atoms": "Si2–N5", "group": "NH(Si), which leaves", "length_ang": 1.721, "bond_order": 0.77, "charge": -1.18, "hydrogen_bonds_accepted": 0}, {"atoms": "Si2–O1", "group": "OH", "length_ang": 1.672, "bond_order": 0.71, "charge": -0.91, "hydrogen_bonds_accepted": 0, "angle_from_the_leaving_atom": 121}, {"atoms": "Si2–O3", "group": "OH", "length_ang": 1.672, "bond_order": 0.71, "charge": -0.91, "hydrogen_bonds_accepted": 0, "angle_from_the_leaving_atom": 122}, {"atoms": "Si2–Cl4", "group": "Cl", "length_ang": 2.513, "bond_order": 0.38, "charge": -0.64, "hydrogen_bonds_accepted": 0, "angle_from_the_leaving_atom": 86}, {"atoms": "Si2–O13", "group": "OH", "length_ang": 1.755, "bond_order": 0.57, "charge": -0.86, "hydrogen_bonds_accepted": 2, "angle_from_the_leaving_atom": 93}]}, {"point": "saddle 2", "what": "Between the two ends of its descents, H36 moves from O13 to N5.", "unstable_mode_per_cm": "844i", "that_mode_mostly_changes": ["O13–H36", "N5–H36"], "free_energy_at_25_C_kJ_per_mol": {"ωB97M-V": 34.6, "PBE0-D3(BJ)": 33.9, "r²SCAN-D4": 28.1, "LC-ωPBE-D3(BJ)": 36.1, "ωB97M-V in C-PCM": 29.4}, "energy_without_thermal_terms_by_ωB97M-V_kJ_per_mol": -42.3, "centre": "Si2", "centre's_charge": 1.7, "centre's_neighbours": [{"atoms": "Si2–N5", "group": "NH₂(Si), which leaves", "length_ang": 1.899, "bond_order": 0.52, "charge": -1.02, "hydrogen_bonds_accepted": 0}, {"atoms": "Si2–O1", "group": "OH", "length_ang": 1.689, "bond_order": 0.67, "charge": -0.88, "hydrogen_bonds_accepted": 1, "angle_from_the_leaving_atom": 86}, {"atoms": "Si2–O3", "group": "OH", "length_ang": 1.732, "bond_order": 0.63, "charge": -0.94, "hydrogen_bonds_accepted": 0, "angle_from_the_leaving_atom": 179}, {"atoms": "Si2–Cl4", "group": "Cl", "length_ang": 2.2, "bond_order": 0.68, "charge": -0.47, "hydrogen_bonds_accepted": 0, "angle_from_the_leaving_atom": 89}, {"atoms": "Si2–O7", "group": "OH", "length_ang": 1.677, "bond_order": 0.69, "charge": -0.88, "hydrogen_bonds_accepted": 1, "angle_from_the_leaving_atom": 89}], "other_changing_bonds": [{"atoms": "N5–H36", "length_ang": 1.221, "bond_order": 0.51}, {"atoms": "O13–H36", "length_ang": 1.324, "bond_order": 0.34}]}, {"point": "intermediate 2", "what": "an adduct", "molecules": "Si₂H₈NO₃Cl + C₄H₁₂N⁺ + OH⁻ + 2 H₂O", "free_energy_at_25_C_kJ_per_mol": {"ωB97M-V": 7.0, "PBE0-D3(BJ)": 7.5, "r²SCAN-D4": 2.3, "LC-ωPBE-D3(BJ)": 11.3, "ωB97M-V in C-PCM": -0.6}, "energy_without_thermal_terms_by_ωB97M-V_kJ_per_mol": -70.4, "centre": "Si2", "centre's_charge": 1.75, "centre's_neighbours": [{"atoms": "Si2–N5", "group": "NH₂(Si), which leaves", "length_ang": 1.989, "bond_order": 0.42, "charge": -0.95, "hydrogen_bonds_accepted": 0}, {"atoms": "Si2–O1", "group": "OH", "length_ang": 1.661, "bond_order": 0.72, "charge": -0.9, "hydrogen_bonds_accepted": 0, "angle_from_the_leaving_atom": 93}, {"atoms": "Si2–O3", "group": "OH", "length_ang": 1.664, "bond_order": 0.71, "charge": -0.9, "hydrogen_bonds_accepted": 0, "angle_from_the_leaving_atom": 87}, {"atoms": "Si2–Cl4", "group": "Cl", "length_ang": 2.357, "bond_order": 0.53, "charge": -0.6, "hydrogen_bonds_accepted": 0, "angle_from_the_leaving_atom": 176}, {"atoms": "Si2–O13", "group": "OH", "length_ang": 1.632, "bond_order": 0.78, "charge": -0.94, "hydrogen_bonds_accepted": 1, "angle_from_the_leaving_atom": 92}], "imaginary_modes_counted_as_real_per_cm": ["6i"]}, {"point": "saddle 3", "what": "Between the two ends of its descents, Si2–N5 breaks.", "unstable_mode_per_cm": "177i", "that_mode_mostly_changes": ["Si2–N5"], "free_energy_at_25_C_kJ_per_mol": {"ωB97M-V": 11.6, "PBE0-D3(BJ)": 13.9, "r²SCAN-D4": 5.1, "LC-ωPBE-D3(BJ)": 18.3, "ωB97M-V in C-PCM": 0.8}, "energy_without_thermal_terms_by_ωB97M-V_kJ_per_mol": -64.3, "centre": "Si2", "centre's_charge": 1.74, "centre's_neighbours": [{"atoms": "Si2–N5", "group": "NH₂(Si), which leaves", "length_ang": 2.352, "bond_order": 0.24, "charge": -0.98, "hydrogen_bonds_accepted": 0}, {"atoms": "Si2–O1", "group": "OH", "length_ang": 1.655, "bond_order": 0.73, "charge": -0.9, "hydrogen_bonds_accepted": 0, "angle_from_the_leaving_atom": 85}, {"atoms": "Si2–O3", "group": "OH", "length_ang": 1.629, "bond_order": 0.78, "charge": -0.93, "hydrogen_bonds_accepted": 0, "angle_from_the_leaving_atom": 86}, {"atoms": "Si2–Cl4", "group": "Cl", "length_ang": 2.205, "bond_order": 0.66, "charge": -0.51, "hydrogen_bonds_accepted": 0, "angle_from_the_leaving_atom": 177}, {"atoms": "Si2–O14", "group": "OH", "length_ang": 1.631, "bond_order": 0.77, "charge": -0.94, "hydrogen_bonds_accepted": 0, "angle_from_the_leaving_atom": 86}]}, {"point": "the products' complex", "molecules": "SiH₂O₃Cl⁻ + C₄H₁₂N⁺ + SiH₅N + 3 H₂O", "free_energy_at_25_C_kJ_per_mol": {"ωB97M-V": -57.5, "PBE0-D3(BJ)": -60.2, "r²SCAN-D4": -64.4, "LC-ωPBE-D3(BJ)": -51.5, "ωB97M-V in C-PCM": -66.7}, "energy_without_thermal_terms_by_ωB97M-V_kJ_per_mol": -130.7, "centre": "Si2", "centre's_charge": 1.72, "centre's_neighbours": [{"atoms": "Si2–N5", "group": "NH₂(Si), which leaves", "length_ang": 3.76, "bond_order": 0, "charge": -1.01, "hydrogen_bonds_accepted": 1}, {"atoms": "Si2–O1", "group": "OH", "length_ang": 1.64, "bond_order": 0.74, "charge": -0.94, "hydrogen_bonds_accepted": 0}, {"atoms": "Si2–O3", "group": "OH", "length_ang": 1.636, "bond_order": 0.75, "charge": -0.94, "hydrogen_bonds_accepted": 0}, {"atoms": "Si2–Cl4", "group": "Cl", "length_ang": 2.143, "bond_order": 0.72, "charge": -0.46, "hydrogen_bonds_accepted": 0}, {"atoms": "Si2–O14", "group": "O", "length_ang": 1.577, "bond_order": 0.98, "charge": -1.07, "hydrogen_bonds_accepted": 2}]}], "barrier": {"at_25_C_kJ_per_mol": {"ωB97M-V": 72.0, "PBE0-D3(BJ)": 69.4, "r²SCAN-D4": 63.8, "LC-ωPBE-D3(BJ)": 68.0, "ωB97M-V in C-PCM": 74.9}, "range_over_the_methods_kJ_per_mol": 11.1, "that_range_as_percent_of_ωB97M-V's_barrier": 15, "by_ωB97M-V_it_runs": "from intermediate 1 to saddle 2", "its_parts_by_ωB97M-V_kJ_per_mol": {"energy_in_a_vacuum": 17.7, "the_continuum": 58.6, "zero_point_energy": -8.6, "thermal_enthalpy": -4.5, "minus_T_times_entropy": 8.8}, "the_same_rise_by_the_structures'_B3LYP-D4_kJ_per_mol": 61.2}, "rates": [{"celsius": 25, "barrier_by_ωB97M-V_kJ_per_mol": 72.0, "log10_of_the_rate_per_second_with_1_mol_per_L_of_etchant_with_its_parts_together": {"ωB97M-V": 0.2, "PBE0-D3(BJ)": 0.6, "r²SCAN-D4": 1.6, "LC-ωPBE-D3(BJ)": 0.9, "ωB97M-V in C-PCM": -0.3}}, {"celsius": 80, "barrier_by_ωB97M-V_kJ_per_mol": 73.5, "log10_of_the_rate_per_second_with_1_mol_per_L_of_etchant_with_its_parts_together": {"ωB97M-V": 2.0, "PBE0-D3(BJ)": 2.2, "r²SCAN-D4": 3.1, "LC-ωPBE-D3(BJ)": 2.4, "ωB97M-V in C-PCM": 1.6}}], "another_path": {"mechanism": "associative: the centre takes a new group, and the bond breaks afterwards", "points": ["the reactants' complex", "saddle 1", "intermediate 1", {"point": "saddle 4", "what": "Between the two ends of its descents, Si2–N5 breaks, H18 moves from O13 to N5 and H35 moves from O1 to O13.", "unstable_mode_per_cm": "954i", "that_mode_mostly_changes": ["O13–H18", "N5–H18"], "free_energy_at_25_C_kJ_per_mol": {"ωB97M-V": 37.2, "PBE0-D3(BJ)": 34.9, "r²SCAN-D4": 29.4, "LC-ωPBE-D3(BJ)": 39.5, "ωB97M-V in C-PCM": 29.6}, "energy_without_thermal_terms_by_ωB97M-V_kJ_per_mol": -40.4, "centre": "Si2", "centre's_charge": 1.7, "centre's_neighbours": [{"atoms": "Si2–N5", "group": "NH₂(Si), which leaves", "length_ang": 1.927, "bond_order": 0.51, "charge": -1.03, "hydrogen_bonds_accepted": 0}, {"atoms": "Si2–O1", "group": "OH", "length_ang": 1.672, "bond_order": 0.7, "charge": -0.89, "hydrogen_bonds_accepted": 1, "angle_from_the_leaving_atom": 91}, {"atoms": "Si2–O3", "group": "OH", "length_ang": 1.678, "bond_order": 0.68, "charge": -0.9, "hydrogen_bonds_accepted": 0, "angle_from_the_leaving_atom": 86}, {"atoms": "Si2–Cl4", "group": "Cl", "length_ang": 2.216, "bond_order": 0.67, "charge": -0.49, "hydrogen_bonds_accepted": 0, "angle_from_the_leaving_atom": 87}, {"atoms": "Si2–O7", "group": "OH", "length_ang": 1.726, "bond_order": 0.63, "charge": -0.94, "hydrogen_bonds_accepted": 0, "angle_from_the_leaving_atom": 177}], "other_changing_bonds": [{"atoms": "N5–H18", "length_ang": 1.237, "bond_order": 0.49}, {"atoms": "O13–H18", "length_ang": 1.289, "bond_order": 0.36}]}, "the products' complex"], "barrier_at_25_C_kJ_per_mol": {"ωB97M-V": 74.7, "PBE0-D3(BJ)": 70.4, "r²SCAN-D4": 65.1, "LC-ωPBE-D3(BJ)": 71.4, "ωB97M-V in C-PCM": 75.1}}, "net_reaction": {"about": "That bond's reaction with the neutral reagent, between separate molecules in the continuum with no explicit water, each at 1 mol/L but for water, which is pure. Against eight measured equilibria, ωB97M-V's net reactions are 28 kJ/mol (109%) too favourable for the four in which HF replaces a borate's OH, and 6 (47%) off on average for the rest.", "smiles": "O + O[Si](O)(Cl)N[SiH3] >> N[SiH3] + O[Si](O)(O)Cl", "free_energy_at_25_C_kJ_per_mol": {"ωB97M-V": -34.1, "PBE0-D3(BJ)": -31.5, "r²SCAN-D4": -37.3, "LC-ωPBE-D3(BJ)": -29.9, "CCSD(T)": -32.8, "ωB97M-V in C-PCM": -38.2}, "energy_without_thermal_terms_by_ωB97M-V_kJ_per_mol": -19.5}, "other_saddles_or_held_points": {"about": "These are the structures' own B3LYP-D4 energies, with no thermal terms, above the reactants' complex. None is on the paths above.", "list": [{"between": ["the products' complex", "a side reaction's product"], "is_a_saddle": true, "energy_kJ_per_mol": 34.2, "changing_bonds_ang": ["Si–Cl 2.25", "Si–N 2.38"]}, {"between": ["intermediate 2", "a side reaction's product"], "is_a_saddle": true, "energy_kJ_per_mol": 50.7, "changing_bonds_ang": ["Si–Cl 2.36", "O–H 1.36", "O–H 1.10"]}]}, "starts_in_the_search": 8877, "series": ["Si(OH)₂R–NHSiH₃, in which what changes is the group R on the centre", "SiCl(OH)₂–NHSiH₃ with each etchant"], "structures_ang": {"the separate cluster": ["O 1.765 0.213 0.268", "Si 0.550 0.442 -0.798", "O 0.817 -0.125 -2.304", "Cl 0.283 2.509 -0.977", "N -0.790 -0.360 -0.156", "Si -1.158 -0.735 1.505", "H 2.536 0.800 0.277", "H 1.335 0.393 -2.939", "H -1.511 -0.622 -0.831", "H -2.620 -0.955 1.602", "H -0.752 0.394 2.377", "H -0.455 -1.956 1.975"], "the reactants' complex": ["O 1.812 -1.460 -0.136", "Si 1.260 -1.007 -1.610", "O 1.016 0.538 -1.851", "Cl 2.799 -1.614 -2.977", "N -0.097 -2.021 -1.880", "Si -0.508 -3.526 -1.127", "O 3.162 0.389 1.289", "C -2.283 -0.308 0.779", "N -1.420 0.309 1.838", "C -0.620 1.427 1.241", "C -2.285 0.842 2.939", "C -0.489 -0.729 2.389", "O 1.850 1.826 -4.058", "O -1.407 1.522 -2.389", "O 2.289 2.337 -0.392", "H 2.945 1.177 0.725", "H -1.968 1.342 -1.622", "H -0.677 -1.766 -2.680", "H 0.627 -4.487 -1.150", "H -0.907 -3.356 0.293", "H -1.650 -4.107 -1.875", "H 2.359 -0.818 0.388", "H -2.859 -1.124 1.229", "H -2.956 0.464 0.387", "H -1.637 -0.691 -0.020", "H -0.014 1.025 0.423", "H 0.021 1.852 2.021", "H -1.314 2.185 0.860", "H -1.639 1.294 3.701", "H -2.962 1.594 2.516", "H -2.856 0.010 3.366", "H 0.128 -0.263 3.167", "H -1.088 -1.544 2.812", "H 0.142 -1.097 1.573", "H 1.295 2.619 -4.075", "H 1.546 1.326 -3.251", "H 1.808 1.678 -0.977", "H -0.520 1.130 -2.152", "H 4.126 0.300 1.244", "H 2.970 2.730 -0.957"], "saddle 1": ["O 2.554 3.013 1.029", "Si 1.487 1.766 1.162", "O 2.194 0.285 1.239", "Cl 0.775 2.038 3.119", "N 0.081 1.865 0.205", "Si -1.492 2.511 0.546", "O 1.385 -0.684 -2.266", "C -1.336 -1.386 2.223", "N -1.257 -2.218 0.978", "C 0.137 -2.750 0.823", "C -2.221 -3.362 1.080", "C -1.604 -1.374 -0.211", "O 2.623 1.334 -1.211", "O -0.459 1.202 -3.197", "O 1.484 3.162 -2.663", "H 2.968 2.975 0.146", "H 2.586 0.128 0.353", "H 0.223 1.605 -0.773", "H -1.421 3.889 1.096", "H -2.237 2.537 -0.735", "H -2.246 1.683 1.519", "H 1.067 -1.218 -1.524", "H -2.357 -1.000 2.320", "H -0.625 -0.558 2.134", "H -1.080 -2.018 3.081", "H 0.825 -1.900 0.757", "H 0.374 -3.366 1.698", "H 0.179 -3.351 -0.092", "H -1.952 -3.967 1.954", "H -3.232 -2.955 1.193", "H -2.149 -3.959 0.164", "H -2.623 -0.990 -0.079", "H -0.889 -0.548 -0.269", "H -1.543 -1.998 -1.110", "H 3.585 1.305 -1.319", "H 1.917 0.077 -1.839", "H 0.147 1.970 -3.087", "H 0.094 0.446 -2.895", "H 1.997 2.470 -2.114", "H 2.041 3.342 -3.434"], "intermediate 1": ["O 2.499 3.035 1.104", "Si 1.594 1.680 0.729", "O 2.072 0.281 1.507", "Cl 0.452 2.166 2.914", "N 0.036 1.838 0.015", "Si -1.491 2.450 0.537", "O 1.256 -0.644 -2.380", "C -1.126 -1.356 2.218", "N -1.207 -2.210 0.987", "C 0.152 -2.752 0.665", "C -2.154 -3.347 1.227", "C -1.699 -1.384 -0.164", "O 2.359 1.327 -0.811", "O -0.359 1.408 -3.456", "O 1.755 3.166 -2.774", "H 3.080 3.305 0.376", "H 2.506 -0.344 0.906", "H 0.049 1.650 -0.989", "H -1.461 3.835 1.068", "H -2.313 2.491 -0.709", "H -2.233 1.591 1.490", "H 0.795 -1.258 -1.790", "H -2.130 -0.978 2.443", "H -0.441 -0.524 2.027", "H -0.757 -1.976 3.043", "H 0.831 -1.908 0.496", "H 0.498 -3.355 1.513", "H 0.076 -3.368 -0.239", "H -1.780 -3.938 2.072", "H -3.142 -2.933 1.459", "H -2.199 -3.961 0.320", "H -2.692 -0.994 0.086", "H -0.995 -0.559 -0.321", "H -1.750 -2.022 -1.054", "H 3.312 1.158 -0.775", "H 1.677 0.017 -1.777", "H 0.314 2.108 -3.311", "H 0.096 0.602 -3.129", "H 2.058 2.525 -2.087", "H 2.463 3.179 -3.436"], "saddle 2": ["O -1.654 0.824 -1.376", "Si -0.313 0.321 -2.271", "O 0.505 1.843 -2.142", "Cl -0.404 0.515 -4.461", "N -1.192 -1.356 -2.412", "Si -2.902 -1.395 -2.901", "O 1.027 -0.481 -1.658", "C 1.708 1.351 3.604", "N 1.315 1.187 2.167", "C 2.407 1.718 1.288", "C 0.051 1.949 1.906", "C 1.095 -0.267 1.872", "O -1.122 -2.690 -0.245", "O 1.493 -3.067 -0.619", "O -2.378 -0.660 0.976", "H -1.606 1.750 -1.097", "H 0.117 2.567 -2.652", "H -0.646 -1.947 -3.048", "H -3.103 -2.613 -3.723", "H -3.302 -0.211 -3.687", "H -3.736 -1.490 -1.684", "H 1.774 0.113 -1.497", "H 0.902 0.954 4.233", "H 2.636 0.793 3.776", "H 1.861 2.418 3.805", "H 2.562 2.776 1.527", "H 2.096 1.606 0.243", "H 3.320 1.143 1.480", "H 0.232 3.008 2.124", "H -0.736 1.552 2.556", "H -0.224 1.817 0.854", "H 0.291 -0.635 2.519", "H 0.815 -0.371 0.819", "H 2.028 -0.806 2.074", "H -1.695 -3.457 -0.394", "H -1.146 -1.978 -1.362", "H 1.565 -2.196 -1.057", "H 0.518 -3.071 -0.403", "H -1.943 -1.484 0.619", "H -2.219 -0.028 0.248"], "intermediate 2": ["O 1.414 0.011 2.788", "Si 2.003 -1.133 1.737", "O 2.321 -2.668 2.296", "Cl 4.167 -0.470 2.396", "N 0.189 -1.800 1.268", "Si -0.506 -3.172 2.191", "O 0.840 -1.932 -1.429", "C -1.962 0.367 -0.872", "N -1.650 1.793 -0.531", "C -2.893 2.474 -0.043", "C -1.139 2.499 -1.751", "C -0.603 1.833 0.541", "O 2.326 -0.741 0.186", "O 2.629 1.428 -1.513", "O 1.072 -0.109 -3.296", "H 0.453 0.107 2.854", "H 3.207 -2.781 2.672", "H 0.263 -2.043 0.242", "H -1.959 -3.200 1.895", "H -0.303 -2.940 3.634", "H 0.120 -4.422 1.725", "H 1.258 -2.761 -1.703", "H -1.043 -0.120 -1.215", "H -2.721 0.357 -1.663", "H -2.342 -0.130 0.028", "H -3.646 2.437 -0.839", "H -3.252 1.945 0.848", "H -2.646 3.514 0.203", "H -0.232 1.989 -2.092", "H -0.917 3.538 -1.483", "H -1.915 2.460 -2.525", "H -0.381 2.881 0.774", "H -0.993 1.319 1.427", "H 0.293 1.325 0.170", "H -0.473 -1.015 1.270", "H 1.739 -1.244 -0.545", "H 2.109 0.988 -2.222", "H 2.604 0.763 -0.790", "H 1.594 -0.487 -4.018", "H 0.974 -0.859 -2.617"], "saddle 3": ["O 1.700 1.488 -3.315", "Si 1.231 0.746 -1.912", "O 1.250 1.597 -0.523", "Cl 3.230 -0.138 -1.621", "N -0.862 1.741 -2.313", "Si -1.733 1.328 -3.791", "O -1.914 -1.173 -0.933", "C 2.294 -0.754 2.177", "N 0.985 -1.485 2.204", "C 0.930 -2.448 1.056", "C -0.138 -0.499 2.084", "C 0.856 -2.237 3.494", "O -2.521 1.110 0.011", "O 0.448 -0.681 -2.020", "O -0.751 2.775 0.771", "H 1.082 2.100 -3.736", "H 0.458 2.058 -0.124", "H -0.693 2.751 -2.251", "H -3.035 2.035 -3.881", "H -0.887 1.734 -4.940", "H -1.966 -0.130 -3.816", "H -2.217 -0.273 -0.521", "H 2.313 -0.046 3.014", "H 3.103 -1.487 2.279", "H 2.377 -0.225 1.222", "H 1.757 -3.159 1.159", "H 1.022 -1.883 0.122", "H -0.033 -2.972 1.090", "H -0.086 0.192 2.934", "H -1.086 -1.048 2.093", "H -0.021 0.046 1.143", "H -0.107 -2.761 3.496", "H 0.904 -1.520 4.322", "H 1.682 -2.955 3.562", "H -3.415 1.430 -0.173", "H -1.446 1.511 -1.480", "H -1.744 -1.758 -0.181", "H -0.460 -0.818 -1.617", "H -0.971 3.650 0.417", "H -1.536 2.161 0.499"], "the products' complex": ["O 0.436 2.617 1.281", "Si 1.688 1.617 0.932", "O 1.541 0.394 2.010", "Cl 3.437 2.691 1.546", "N 2.790 -1.956 1.324", "Si 2.097 -3.342 2.117", "O 0.887 2.599 -2.561", "C -1.409 0.174 -1.456", "N -2.099 -0.483 -0.298", "C -2.485 0.560 0.708", "C -3.327 -1.191 -0.780", "C -1.170 -1.471 0.343", "O 1.998 -1.245 -1.534", "O 1.858 1.208 -0.582", "O -0.627 3.994 -0.799", "H -0.094 3.582 -1.530", "H 2.027 -0.460 1.801", "H 2.596 -1.872 0.316", "H 2.629 -4.652 1.651", "H 0.636 -3.322 1.870", "H 2.369 -3.225 3.571", "H 1.613 3.096 -2.965", "H -0.501 0.664 -1.089", "H -1.152 -0.599 -2.189", "H -2.093 0.909 -1.897", "H -2.974 0.063 1.554", "H -3.175 1.265 0.228", "H -1.579 1.080 1.037", "H -3.990 -0.457 -1.252", "H -3.025 -1.955 -1.507", "H -3.822 -1.656 0.080", "H -0.290 -0.935 0.713", "H -0.877 -2.212 -0.409", "H -1.697 -1.956 1.173", "H 1.086 -1.549 -1.642", "H 1.917 -0.315 -1.164", "H 1.310 2.064 -1.813", "H 3.792 -1.819 1.472", "H 0.062 3.162 0.541", "H -0.384 4.932 -0.803"], "saddle 4": ["O 0.469 0.752 2.396", "Si -0.514 1.964 1.795", "O -0.951 2.063 0.178", "Cl -1.475 3.400 3.183", "N -2.067 0.846 2.024", "Si -3.454 1.039 0.947", "O 0.861 2.999 1.669", "C 1.501 -2.073 -1.933", "N 0.735 -0.817 -2.222", "C 1.455 0.354 -1.624", "C -0.636 -0.920 -1.625", "C 0.622 -0.630 -3.705", "O -1.039 -1.450 2.071", "O 1.457 -2.549 1.710", "O 2.974 -0.094 1.835", "H -2.386 0.924 2.994", "H -0.342 2.581 -0.366", "H -1.656 -0.321 1.995", "H -3.208 0.333 -0.327", "H -4.616 0.397 1.619", "H -3.798 2.457 0.699", "H 0.648 3.935 1.556", "H 0.964 -2.917 -2.382", "H 2.501 -1.979 -2.372", "H 1.567 -2.197 -0.846", "H 2.465 0.396 -2.050", "H 0.898 1.266 -1.866", "H 1.501 0.215 -0.539", "H -0.538 -1.041 -0.541", "H -1.141 -1.788 -2.064", "H -1.185 -0.001 -1.854", "H 0.095 -1.495 -4.125", "H 1.632 -0.556 -4.125", "H 0.059 0.291 -3.897", "H 0.040 -0.142 2.435", "H -1.404 -1.892 2.852", "H 0.548 -2.167 1.815", "H 2.047 -1.769 1.716", "H 3.268 0.236 0.973", "H 2.104 0.351 1.999"]}, "run_times": ["search by a learned potential (OrbMol-v2) plus a model of solvation (40 atoms): 958 s on 32 vCPUs (AMD EPYC).", "convergence of saddles, with the descents to their ends, by B3LYP-D4 in C-PCM water, in PySCF, 7 runs (40 atoms): 1,372 to 6,360 s each on 16 vCPUs (AMD EPYC, Intel Xeon).", "relaxation of the lowest candidates by B3LYP-D4 in C-PCM water, in PySCF, 4 runs (40 atoms): 1,025 to 2,272 s each on 16 vCPUs (AMD EPYC, Intel Xeon).", "vibrations by B3LYP-D4 in C-PCM water, in PySCF, 16 runs (40 atoms): 842 to 1,864 s each on 32 vCPUs (AMD EPYC, Intel Xeon).", "search by a learned potential (OrbMol-v2) plus a model of solvation, 2 runs (12 to 28 atoms): 106 to 2,044 s each on 16 vCPUs (AMD EPYC).", "relaxation of the lowest candidates by B3LYP-D4 in C-PCM water, in PySCF, 4 runs (3 to 12 atoms): 17 to 201 s each on 4 vCPUs (AMD EPYC).", "vibrations by B3LYP-D4 in C-PCM water, in PySCF, 4 runs (3 to 12 atoms): 7 to 288 s each on 4 vCPUs (AMD EPYC, Intel Xeon).", "relaxation of the lowest candidates by B3LYP-D4 in C-PCM water, in PySCF (28 atoms): 419 s on 8 vCPUs (AMD EPYC).", "vibrations by B3LYP-D4 in C-PCM water, in PySCF (28 atoms): 659 s on 16 vCPUs (AMD EPYC).", "search by a learned potential (OrbMol-v2) plus a model of solvation, 3 runs (3 to 8 atoms): 10 to 157 s each on 4 vCPUs (AMD EPYC, Intel Xeon).", "def2-TZVPD single points in PySCF, in four functionals in SMD water, and in ωB97M-V also in C-PCM and a vacuum, 8 runs (40 atoms): 1,234 to 1,621 s each on 8 vCPUs (AMD EPYC).", "def2-TZVPD single points in PySCF, in four functionals in SMD water, and in ωB97M-V also in C-PCM and a vacuum, 5 runs (3 to 28 atoms): 18 to 758 s each on 4 vCPUs (AMD EPYC)."]}